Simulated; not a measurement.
{"formula": "ZrTa2Se6", "space_group": "C2/m", "property": "one free layer's structure and bands, and the energy to peel it off the crystal", "method": {"name": "r²SCAN+rVV10", "program": "dft", "known_error": "In our tests its exfoliation energies lay within the wide scatter of measurements for three crystals and 35% under the one measurement for a fourth, and of gapless layers only graphene has been compared, whose work function it put 0.3 eV too low."}, "notes": ["The layer's values leave out spin–orbit coupling.", "The shortest contact between the crystal's layers is Se–Se.", "The layer was relaxed with about 14 Å of vacuum between its images, keeping its symmetry, and wasn't tested for distortions or unstable vibrations. Its cell is converged to about 0.3% by its stress, with any steps made between relaxations in fixed cells.", "The space group and the ground state are the bulk crystal's, as are the sizes of the errors in the later notes, though their warnings about the method hold for the layer too."], "caution": "Some of these results are doubtful; see the notes after them.", "values": {"exfoliation_energy_meV_per_Å2": 22.6, "exfoliation_energy_meV_per_atom": 84, "exfoliation_energy_from_a_better_stacking_meV_per_Å2": 22.9, "layer_band_gap_eV": 0.0, "layer_states_at_fermi_level_per_eV_per_atom": 0.45, "layer_work_function_eV": 4.96, "layer_magnetic_order": "none", "layer_thickness_between_outermost_nuclei_Å": 3.27, "layer_strain_when_freed_percent": 0.0, "layer_spacing_in_the_crystal_Å": 6.26, "shortest_contact_between_layers_Å": 3.59}, "structure": {"free_layer": {"layer_group_in_its_standard_setting": "c2/m11", "cell": {"a": 3.573, "b": 9.484, "gamma": 100.86}, "columns": ["element", "x", "y", "height_Å"], "atoms": [["Zr", 0.0, 0.0, 0.0], ["Ta", 0.6689, 0.3377, -0.004], ["Ta", 0.3311, 0.6623, 0.004], ["Se", 0.5601, 0.1201, -1.636], ["Se", 0.2225, 0.4449, -1.611], ["Se", 0.8846, 0.7693, -1.607], ["Se", 0.1154, 0.2307, 1.607], ["Se", 0.7775, 0.5551, 1.611], ["Se", 0.4399, 0.8799, 1.636]], "relaxed_in": "r²SCAN+rVV10"}, "bulk_crystal": {"cell": {"a": 13.99, "b": 3.573, "c": 8.804, "beta": 108.79}, "sites": [["Zr", "2a", 0, 0, 0], ["Ta", "4i", 0.33, 0, 0.6612], ["Se", "4i", 0.0305, 0, 0.3168], ["Se", "4i", 0.3088, 0, 0.3584], ["Se", "4i", 0.3534, 0, 0.9674]], "relaxed_in": "r²SCAN+rVV10", "starting_structure": "a calculated one, made by putting other elements into a structure from the Materials Project or the Crystallography Open Database and relaxing it with the learned potential PET-OMat"}}, "ground_state": {"method": "r²SCAN+rVV10", "program": "dft", "energy_above_hull_meV_per_atom": 41, "magnetic_order": "none"}, "notes_on_the_results": {"notes": ["By an estimate from runs of rigid layers, the crystal would gain 0.3 meV/Å² by sliding its layers to another stacking."]}, "run_times": {"this_property": ["r²SCAN+rVV10 single point, 12 runs (9 atoms): from 13 s (96 k-points, cell with vacuum) to 39 s (1,056 k-points) on 16 vCPUs (AMD EPYC), summing to 5.9 min.", "r²SCAN+rVV10 relaxation in a fixed cell, 4 runs (9 atoms, 96 k-points, cell with vacuum): from 11 s to 22 s (both of those: 4 steps) on 16 vCPUs (AMD EPYC), summing to 73 s.", "r²SCAN+rVV10 single point with band energies (9 atoms, 96 k-points, bands at 114 k-points, cell with vacuum): 19 s on 16 vCPUs (AMD EPYC).", "Together these used 2.0 vCPU-hours."]}}